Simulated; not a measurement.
{"formula": "SrCaSb2As2", "space_group": "Pm", "property": "plasma frequency and Fermi velocity", "method": {"name": "r²SCAN+rVV10", "program": "The DFT code and BoltzTraP2 26.3.1", "known_error": "In our tests on 28 metals, its plasma frequencies missed the measured ones by 13% in the median and were mostly too high, most of all in the magnets Fe and FeSn, at 1.7 and 2.6 times the measured."}, "notes": ["BoltzTraP2 interpolated the bands from 7429 irreducible k-points. The sums over the Fermi surface are at 300 K, without spin–orbit coupling. The plasma frequency is Drude's, unscreened. All electrons are taken to have one mean free path λ, which isn't calculated. Correlations that make electrons heavier are left out."], "structure": {"cell": {"a": 4.391, "b": 4.234, "c": 8.996, "beta": 102.86}, "sites": [["Sr", "1a", 0, 0, 0], ["Ca", "1b", 0.1766, 0.5, 0.3923], ["Sb", "1a", 0.3685, 0, 0.7016], ["Sb", "1b", 0.7999, 0.5, 0.6718], ["As", "1a", 0.6284, 0, 0.2881], ["As", "1b", 0.5605, 0.5, 0.129]], "relaxed_in": "r²SCAN+rVV10", "starting_structure": "a calculated one from the Open Quantum Materials Database"}, "values": {"plasma_frequency_eV": 3.0, "rms_fermi_velocity_1e5_m_per_s": 5.8, "resistivity_times_mean_free_path_1e-16_ohm_m2": 34.4, "lowest_plasma_frequency_eV": 1.35, "highest_plasma_frequency_eV": 4.09, "resistivity_times_mean_free_path_along_best_axis_1e-16_ohm_m2": 20.9, "resistivity_times_mean_free_path_along_worst_axis_1e-16_ohm_m2": 120}, "ground_state": {"method": "r²SCAN+rVV10", "program": "dft", "energy_above_hull_meV_per_atom": 31, "magnetic_order": "none"}, "notes_on_the_results": {"notes": ["The plasma frequency is 4.09 eV along b, 2.90 along a and 1.35 normal to the ab plane, with a root mean square of 3.00. On their own k-mesh, these sums have 0.28 states per eV and atom at the Fermi level.", "The resistivity times λ is 20.9 × 10⁻¹⁶ Ω m² along b, 32.3 along a and 120 normal to the ab plane, with a harmonic mean of 34.4."]}, "run_times": {"this_property": ["r²SCAN+rVV10 single point with band energies, 11 runs (6 atoms, 270 k-points): from 10 s (bands at 140 k-points) to 47 s (bands at 2,718 k-points) on 16 vCPUs (AMD EPYC), summing to 4.6 min.", "BoltzTraP2, band interpolation and Boltzmann transport, 4 runs (6 atoms, 4 bands): from 3 s (140 irreducible k-points) to 39 s (2,718 irreducible k-points) on 4 vCPUs (AMD EPYC), summing to 51 s.", "BoltzTraP2, band interpolation and Boltzmann transport (6 atoms, 4 bands, 7,429 irreducible k-points): 3.5 min on 32 vCPUs (AMD EPYC).", "Together these used 3.2 vCPU-hours."]}}